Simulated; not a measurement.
{"formula": "Ru3AlGe2", "space_group": "Cmmm", "property": "Mössbauer parameters", "of": {"nucleus": "99Ru"}, "method": {"name": "r²SCAN", "program": "dft", "known_error": "In our tests its isomer shifts missed 11 measured ones by 0.06 mm/s on average, of a range of 1.9."}, "notes": ["The parameters are for atoms at rest. Velocities are for the γ ray of 89.4 keV. The coupling is eQVzz, for the excited level's tabulated quadrupole moment Q of +231 mb (Stone, IAEA, INDC(NDS)-0833, 2021). A site's number counts its element's sites in the structure's order.", "The isomer shift is against Ru metal, from the density at the nucleus by a straight line that is fitted to the measured shifts of 11 sites. Four of those are complex ions, which we calculated in salts of our own choice. We haven't compared this nucleus's calculated couplings with measured ones."], "caution": "The crystal's structure or ground state is in some doubt; see the notes after the results.", "structure": {"cell": {"a": 4.212, "b": 12.751, "c": 2.995}, "sites": [["Ru", "2a", 0, 0, 0], ["Ru", "4i", 0, 0.3301, 0], ["Al", "2c", 0.5, 0, 0.5], ["Ge", "4j", 0, 0.1619, 0.5]], "relaxed_in": "r²SCAN", "starting_structure": "a guess, made by putting other elements into another crystal's structure, and relaxing or resizing it with learned potentials"}, "values": {"sites": {"Ru1": {"isomer_shift_mm_per_s": -0.53, "quadrupole_coupling_mm_per_s": 0.16, "Vzz_1e21_V_per_m2": 2.08, "asymmetry": 0.62, "Vzz_axis": "along b"}, "Ru2": {"isomer_shift_mm_per_s": -0.59, "quadrupole_coupling_mm_per_s": -0.11, "Vzz_1e21_V_per_m2": -1.45, "asymmetry": 0.44, "Vzz_axis": "along b"}}, "mean_isomer_shift_mm_per_s": -0.57}, "ground_state": {"method": "r²SCAN", "program": "dft", "energy_above_hull_meV_per_atom": 9, "magnetic_order": "none"}, "notes_on_the_results": {"notes": ["At Ru2, a coarser mesh of k-points changes the quadrupole coupling by 0.01 mm/s.", "By Löwdin's projections, Ru1's d orbitals hold 7.63 electrons, and dxy + dx²−y² − (dxz + dyz)/2 − dz² is +0.09, with z along the axis of Vzz; Ru2's d orbitals hold 7.57 electrons, and dxy + dx²−y² − (dxz + dyz)/2 − dz² is −0.05, with z along the axis of Vzz. These counts move charge from anions to cations, so they compare only between sites with like neighbours, and to about 0.03 electron. A positive imbalance makes Vzz more positive, but uneven p orbitals, which aren't counted, often outweigh it.", "The remaining notes are on the crystal's structure and ground state.", "Learned potentials relaxed some other structures of this formula and put them higher, and DFT didn't calculate them, so one may still be lower."]}, "run_times": {"this_property": ["r²SCAN single point with electric field gradients (6 atoms, 5,100 k-points): 9 s on 16 vCPUs (AMD EPYC).", "r²SCAN single point with electric field gradients (6 atoms, 2,304 k-points): 33 s on 4 vCPUs (Intel Xeon).", "r²SCAN single point (6 atoms, 1,080 k-points): 23 s on 4 vCPUs (Intel Xeon).", "Together these used 6.1 vCPU-minutes."]}}